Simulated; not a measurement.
{"formula": "Y2Ir12Si7", "space_group": "P-3", "property": "optical response and colour of a metal", "method": {"name": "r²SCAN", "program": "dft", "known_error": "In our tests on 21 metals, its reflectance near 633 nm missed the measured one by 4 percentage points in the median, but by 19 to 28 in copper, TiN and AuAl₂, and in an earlier test by 38 in VN."}, "notes": ["The spectrum is that of independent particles, without local fields or spin–orbit coupling. The free electrons' damping isn't calculated, but taken as 0.1 eV. The transitions between bands are smeared by 0.1 eV, and their lifetimes, which would smooth peaks and dips, are left out.", "A reflectance is a flat surface's at normal incidence, and the colour is that of its mirror reflection in daylight. They and ε are means over polarisations. The film is free-standing and has that mean ε, and the sunlight is AM1.5G. The sphere is far smaller than the wavelength, and a value for a range is a mean over photon energy.", "The lowest plasmon is taken as the first energy at which ε₁ rises through zero with an ε₂ under 2, or under 5 if that zero is sharp. The strongest peak of energy loss can lie far higher. Over 8 eV ε₁ often grazes zero, so the plasmon can be many eV wide, and another zero could have counted. Its energy hasn't been tested against measurement."], "structure": {"cell": {"a": 9.683, "c": 3.872}, "sites": [["Y", "2d", "1/3", "2/3", 0.2486], ["Ir", "6g", 0.0624, 0.4432, 0.7487], ["Ir", "6g", 0.1168, 0.2618, 0.2454], ["Si", "1a", 0, 0, 0], ["Si", "6g", 0.1144, 0.7096, 0.7479]], "relaxed_in": "r²SCAN", "starting_structure": "a calculated one from the Alexandria database"}, "values": {"unscreened_plasma_energy_of_free_electrons_eV": 2.07, "least_unscreened_plasma_energy_over_polarisations_eV": 1.75, "polarisation_of_plasmon_and_onset": "along c", "lowest_plasmon_eV": 22.37, "interband_onset_eV": null, "reflectance_percent": {"450 nm": 49, "550 nm": 52, "633 nm": 54, "650 nm": 55}, "permittivity_at_633_nm": {"ε1": 4.1, "ε2": 24}, "interband_ε2": {"0.5 eV": 41, "0.75 eV": 30, "1 eV": 29, "1.25 eV": 32, "1.5 eV": 32, "2 eV": 23, "3 eV": 17, "5 eV": 9.1}, "colour_CIELAB": {"L*": 78, "a*": 0, "b*": 3, "C*": 3}, "sunlight_absorbed_by_an_opaque_piece_percent": 46, "daylight_through_a_10_nm_film_percent": 20, "width_of_hyperbolic_range_eV": 0.0, "absorption_of_a_small_sphere_in_water_um2_per_um3": {"400 to 700 nm": 12, "700 to 1350 nm": 3.6}, "mean_interband_ε2_from_800_to_2500_nm": 32}, "ground_state": {"method": "r²SCAN", "program": "dft", "energy_above_hull_meV_per_atom": 0, "magnetic_order": "none"}, "notes_on_the_results": {"notes": ["The free electrons' plasma energy is 2.07 eV (1.8 across c and 2.6 along c). The plasmon is given for light polarised along c, where the crystal conducts best. That polarisation's ε₁ first rises through zero at 0.46 eV, but with an ε₂ of 31 that is too damped to count as a plasmon. The lowest zero that is sharp, or has little loss, is the plasmon at 22.37 eV.", "For light polarised along c, the ε₂ of the transitions between bands is already over 1 at 0.3 eV, the lowest energy that is looked at, so no onset is given. A clear window, in which it stays under 1 just above the plasmon, is looked for only where the plasmon lies under 5 eV.", "At 633 nm, depending on the polarisation, it reflects 55% across c and 52% along c, a contrast of 2 points by the unrounded values.", "The absorption of a small sphere of it in water has no strong, clear peak between 0.5 and 5 eV, but rises to 43 μm² per μm³ by 5 eV. The sphere's plasmon needs ε₁ near −3.5 and a small ε₂.", "From 3.05 eV to 3.75 eV, ε₁ is negative for one polarisation and positive for another, and that is the widest of several such stretches. But to count as hyperbolic it has to be larger in size than ε₂ in both, and no such range is 0.05 eV wide. Within that stretch it comes nearest at 3.24 eV, where ε is −1.4 + 14i across c and 2.6 + 14i along c."]}, "run_times": {"this_property": ["r²SCAN single point with independent-particle optics (21 atoms, 275 k-points, 294 bands, k·p interpolation between the k-points): 96 s on 16 vCPUs (AMD EPYC)."]}}